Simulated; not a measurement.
{"formula": "VMn2CoIr2Ga2", "space_group": "P-4m2", "property": "magnetic moments under pressure", "method": {"name": "r²SCAN, from cells of slightly less and more volume with the shape and atoms relaxed, at 0 K", "program": "dft", "known_error": "In our tests of r²SCAN on three strongly magnetic metals, the net moment's fall with pressure was within 12% of the measured one in two of them, but three times too small in YFe₂, and in 29 crystals whose d ln m/d ln V was 1 or more, another meta-GGA found no magnetic order in half, and typically differed by a factor of two in the rest."}, "notes": ["r²SCAN can give V, Cr or Mn moments that are too large, or that the real metal lacks, and may then make it far too soft. In one test, on ten metals in which a third or more of the atoms were of those elements and had at least 1 μB, three bulk moduli were 24 to 43% below the measured ones, and the rest within 18%.", "The values leave out spin–orbit coupling.", "The remaining notes are on the crystal's structure and ground state.", "r²SCAN can give a metal moments that are too large, or that the real one lacks, and can choose the wrong order."], "structure": {"cell": {"a": 4.217, "c": 6.021}, "sites": [["V", "1a", 0, 0, 0], ["Mn", "2g", 0, 0.5, 0.2522], ["Co", "1c", 0.5, 0.5, 0.5], ["Ir", "1b", 0.5, 0.5, 0], ["Ir", "1d", 0, 0, 0.5], ["Ga", "2g", 0, 0.5, 0.734]], "relaxed_in": "r²SCAN", "starting_structure": "a calculated one from the Open Quantum Materials Database"}, "values": {"log_moment_slope_with_log_volume": 0.91, "hydrostatic_bulk_modulus_GPa": 183}, "ground_state": {"method": "r²SCAN", "program": "dft", "energy_above_hull_meV_per_atom": 0, "magnetic_order": "ferrimagnetic"}, "notes_on_the_results": {"notes": ["With 2% less and more volume (steps of 0.02 in ln V), and the shape and atoms relaxed, in the same magnetic order, the pressure changes by +3.85 and −3.47 GPa, which is a bulk modulus of 183 GPa. Each 1% of volume changes a by 0.33% and c by 0.34%.", "The integral of the spin density's size, which is 1.46 μB per atom, changes by −1.82% when squeezed and by +1.81% when stretched, so d ln m/d ln V is 0.91. The net moment changes by −0.071 and +0.077 μB per formula unit."]}, "run_times": {"this_property": ["r²SCAN relaxation in a fixed cell, 5 runs (8 atoms, 810 k-points, spin-polarised): from 23 s (1 step) to 57 s (2 steps) on 16 vCPUs (Intel Xeon), summing to 3.3 min."]}}